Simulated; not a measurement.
{"material": "amorphous Cu₅₆Ca₃₂B₁₂", "nominal_atomic_percent": {"B": 12.0, "Ca": 32.0, "Cu": 56.0}, "how_its_cells_were_made": "The learned potential PET-MAD-S 1.6 cooled 6 melts of about 100 atoms (starting temperature 2600 to 2800 K) at 70 to 78 K/ps, with its pressure corrected to DFT's, to 45% of their starting temperature, and then to 300 K in a few ps. VASP, in r²SCAN at one k-point, without spin, then relaxed each glass's atoms and volume at 0 K. So fast a quench leaves more disorder than a real glass has, and the composition may really crystallise or unmix.", "cell": "Number 1 of 6. One cell's values scatter about the glass's.", "atoms_in_the_cell": {"B": 12, "Ca": 32, "Cu": 56}, "structure": {"method": "A learned potential's quench, relaxed in r²SCAN by VASP.", "cubic_cell_side_angstrom": 12.164, "positions_angstrom": {"B": [[9.58, 4.49, 6.71], [0.49, 10.65, 7.79], [0.4, 4.36, 1.03], [12.01, 11.93, 6.85], [8.67, 0.91, 4.9], [0.85, 6.75, 4.51], [10.5, 3.41, 7.52], [12.05, 10.37, 6.22], [9.37, 5.94, 6.01], [0.78, 1.71, 10.34], [1.96, 0.55, 10.22], [8.79, 7.08, 5.06]], "Ca": [[6.06, 11.22, 0.83], [4.91, 4.11, 0.15], [6.53, 11.29, 5.79], [10.88, 6.19, 8.21], [11.12, 1.32, 0.57], [1.01, 10.52, 11.86], [4.69, 1.14, 3.45], [7.34, 6.67, 0.81], [2.29, 1.9, 0.87], [11.34, 0.25, 4.3], [7.01, 5.56, 7.15], [9.29, 10.37, 1.39], [7.26, 2.31, 7.43], [1.16, 8.18, 7.1], [10.03, 4.5, 11.72], [2.29, 11.0, 5.18], [11.9, 4.02, 5.1], [5.88, 7.31, 4.27], [5.12, 6.7, 9.69], [8.64, 4.77, 3.8], [2.28, 8.24, 2.24], [9.53, 9.78, 5.0], [10.96, 7.3, 2.32], [9.84, 8.46, 10.62], [1.31, 3.62, 8.25], [10.51, 11.77, 9.42], [5.36, 10.44, 9.26], [3.11, 4.82, 3.77], [0.79, 6.68, 11.2], [7.73, 2.31, 1.33], [3.71, 1.1, 7.8], [5.87, 1.42, 10.58]], "Cu": [[2.27, 5.19, 0.85], [0.2, 8.95, 4.62], [7.84, 10.38, 10.56], [9.2, 0.07, 6.72], [6.32, 8.74, 11.42], [8.52, 0.21, 11.53], [10.71, 9.38, 7.65], [3.39, 11.01, 1.49], [1.16, 1.35, 6.16], [4.01, 4.55, 7.06], [5.15, 8.54, 1.5], [2.21, 10.74, 9.1], [4.62, 6.17, 1.88], [0.82, 0.52, 8.54], [1.79, 1.69, 3.85], [2.63, 8.42, 10.02], [8.32, 10.09, 7.94], [7.88, 12.14, 3.32], [12.01, 10.14, 2.51], [11.04, 3.68, 2.2], [7.08, 4.07, 10.21], [0.25, 9.2, 9.42], [2.62, 6.22, 8.54], [1.41, 11.91, 2.42], [7.78, 0.03, 8.92], [0.68, 3.56, 11.33], [2.93, 2.82, 5.68], [5.31, 3.44, 5.34], [9.56, 2.1, 3.36], [8.76, 2.15, 10.29], [2.85, 4.85, 10.59], [3.62, 7.09, 12.04], [3.94, 9.5, 11.74], [4.42, 9.23, 5.73], [2.68, 7.76, 4.87], [9.48, 2.54, 5.82], [4.53, 9.97, 3.45], [5.88, 4.18, 3.03], [8.22, 6.13, 9.95], [6.93, 9.85, 3.06], [8.73, 7.89, 7.04], [11.17, 2.62, 9.54], [11.02, 6.97, 5.21], [3.67, 8.91, 7.94], [11.19, 1.59, 7.23], [7.2, 2.28, 4.39], [2.92, 2.42, 10.35], [8.39, 7.9, 3.25], [1.97, 5.73, 6.15], [4.2, 6.94, 6.69], [4.72, 3.75, 9.27], [0.65, 5.44, 2.72], [7.46, 8.27, 9.24], [9.14, 4.08, 8.9], [3.5, 11.86, 11.2], [6.23, 8.5, 7.18]]}}, "density": {"method": "The volume that VASP's r²SCAN gave after the learned potential's quench.", "known_error": "Against 31 measured amorphous metals it was 3% high on average, and its root-mean-square error in a change was 9%.", "g_per_cm3": 4.59}, "resistivity": {"method": "Calculated by the Kubo–Greenwood formula, in r²SCAN without spin, by our plane-wave PAW DFT code, at 500 eV on a shifted 3×3×3 mesh. The formula's delta function is broadened to a half-width of 0.1 eV at 1/e of its height. The conductivity is averaged over the axes. The structure is VASP's relaxed one, with no thermal motion, so the temperature enters only by the Fermi function. Spin–orbit coupling, localisation beyond the cell, and a real sample's impurities, voids and surfaces are left out.", "known_error": "It narrowly missed our bar on 93 measured amorphous metals with under 40% of Mn, Fe and Co. It was about 10% low on average, and the root-mean-square error of the logarithm was 26% (32% among films), against 53% for one constant. By a split made afterwards, the 71 that are based on transition metals give 21% against 28%, with 83% of clearly different pairs in the right order, where our bar is 85%. All ten that measure over 300 µΩ cm came out at 0.4 to 0.7 of that. Only one of the 93 held nitrogen, and none was a boride or phosphide of an early transition metal.", "cautions": ["Some of these results are doubtful; see the notes after them."], "at_300_k_microohm_cm": 143.0, "at_other_broadenings_microohm_cm": {"0.05 eV": 163.0, "0.2 eV": 145.0, "0.4 eV": 154.0}, "notes_on_the_results": {"cautions": ["In this cell, the program found no broadening at which the conductivity is level at 300 K.", "Among the checked alloys that were calculated at 100 to 200 µΩ cm, one constant did as well as this method (22%), so a small difference from another such alloy may not be real."]}}, "density_of_states": {"method": "Our sums over the same levels, in r²SCAN without spin, by our plane-wave PAW DFT code, each broadened by exp(−x²/s²) with s = 0.15 eV, and counting both spins.", "known_error": "It wasn't checked against measurements. A measured Sommerfeld coefficient is larger than the bare one, by the electrons' coupling to vibrations and spins.", "at_the_fermi_level_per_ev_and_atom": 0.41}, "run_times": ["r²SCAN ground state and Kubo–Greenwood sums in our DFT code (100 atoms): 351 s on 16 vCPUs (AMD EPYC)."]}